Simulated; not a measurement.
{"formula": "Sc3Co2Ag", "space_group": "P4/mmm", "property": "electric field gradients and quadrupole couplings", "method": {"name": "r²SCAN", "program": "dft", "known_error": "In our tests on 74 crystals, none a known magnet or with a U, 83 quadrupole couplings lay typically 10% from the measured ones, but small ones can be far off, and in four salts with nearly degenerate d orbitals Fe's Mössbauer splittings were mostly 1.6 to 3 times too large."}, "notes": ["The gradients are for atoms at rest. Vzz is the tensor's principal value of largest size. A coupling is the size of eQVzz/h, for the isotope's tabulated quadrupole moment Q (Stone, IAEA, INDC(NDS)-0833, 2021). A site's number counts its element's sites in the structure's order.", "The gradients are those of the magnetic state, whose order, uneven filling of the orbitals or slight distortion can give a site a gradient or an asymmetry that the structure's symmetry forbids. Where it makes a site's atoms differ, the largest is given. An NQR line leaves out the hyperfine field of that order, which would split it.", "The remaining notes are on the crystal's structure and ground state.", "r²SCAN can give a metal moments that are too large, or that the real one lacks, and can choose the wrong order."], "caution": "Some of these results are doubtful; see the notes after them.", "structure": {"cell": {"a": 3.175, "c": 10.149}, "sites": [["Sc", "1a", 0, 0, 0], ["Sc", "2g", 0, 0, 0.3048], ["Co", "2h", 0.5, 0.5, 0.1587], ["Ag", "1d", 0.5, 0.5, 0.5]], "relaxed_in": "r²SCAN", "starting_structure": "a guess, made by putting other elements into another crystal's structure, and relaxing or resizing it with learned potentials"}, "values": {"sites": {"Sc1": {"Vzz_1e21_V_per_m2": -0.29, "asymmetry": 0.0, "Vzz_axis": "along c (towards a neighbouring Sc)", "isotope": "45Sc", "quadrupole_coupling_size_MHz": 1.55, "highest_NQR_line_MHz": 0.333}, "Sc2": {"Vzz_1e21_V_per_m2": 0.57, "asymmetry": 0.0, "Vzz_axis": "along c", "isotope": "45Sc", "quadrupole_coupling_size_MHz": 3.01, "highest_NQR_line_MHz": 0.646}, "Co": {"Vzz_1e21_V_per_m2": 0.63, "asymmetry": 0.0, "isotope": "59Co", "quadrupole_coupling_size_MHz": 6.43, "highest_NQR_line_MHz": 1.38}, "Ag": {"Vzz_1e21_V_per_m2": -6.8, "asymmetry": 0.0}}}, "ground_state": {"method": "r²SCAN", "program": "dft", "energy_above_hull_meV_per_atom": 0, "magnetic_order": "antiferromagnetic"}, "notes_on_the_results": {"notes": ["At Co and Ag, a coarser mesh of k-points may change the gradient by up to a quarter, or by 0.04 × 10²¹ V/m² where it is small."]}, "run_times": {"this_property": ["r²SCAN single point with electric field gradients, 2 runs (12 atoms, spin-polarised): 19 s (484 k-points) and 31 s (900 k-points) on 16 vCPUs (AMD EPYC)."]}}